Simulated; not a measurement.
{"formula": "C16H18NPS2", "space_group": "P-1", "property": "Bader charges", "method": {"name": "r²SCAN+rVV10, with Bader's analysis of the density", "program": "our DFT code", "known_error": "In our tests on over 100 crystals, our DFT code's and VASP's mean charges of an element differed by 0.01 e in the median, and by about 0.3 e at most, in perchlorates, where our DFT code's match a calculation with all the electrons."}, "notes": ["Sites are numbered by element in the order of the structure's list, and are given only where an element's atoms differ by 0.05 e or more.", "A Bader charge is not an oxidation state: in a salt it's usually smaller, and in an alloy it also counts how the atoms share the space.", "Our own script averages the atoms' charges, and gives any maximum of the density on a bond between two like atoms of a non-metal or metalloid to those atoms.", "The remaining notes are on the crystal's structure and ground state.", "In a crystal of molecules, the gap in r²SCAN+rVV10 was typically 35 to 45% narrower than by G₀W₀ in our tests."], "structure": {"cell": {"a": 8.564, "b": 9.007, "c": 11.511, "alpha": 87.79, "beta": 78.54, "gamma": 63.53}, "sites": [["C", "2i", 0.0038, 0.2758, 0.4177], ["C", "2i", 0.0205, 0.6737, 0.4535], ["C", "2i", 0.158, 0.1041, 0.3813], ["C", "2i", 0.1816, 0.5581, 0.1397], ["C", "2i", 0.1916, 0.7083, 0.134], ["C", "2i", 0.211, 0.7114, 0.7031], ["C", "2i", 0.2637, 0.2157, 0.8947], ["C", "2i", 0.2745, 0.2118, 0.7726], ["C", "2i", 0.2984, 0.0713, 0.9554], ["C", "2i", 0.3028, 0.4239, 0.1891], ["C", "2i", 0.3237, 0.7237, 0.1782], ["C", "2i", 0.325, 0.0631, 0.7103], ["C", "2i", 0.346, 0.9225, 0.8943], ["C", "2i", 0.3617, 0.9181, 0.7711], ["C", "2i", 0.4355, 0.4396, 0.2336], ["C", "2i", 0.4445, 0.5905, 0.2289], ["H", "2i", 0.0264, 0.3663, 0.3593], ["H", "2i", 0.0408, 0.7647, 0.3948], ["H", "2i", 0.0991, 0.3323, 0.5599], ["H", "2i", 0.0783, 0.5452, 0.1065], ["H", "2i", 0.0966, 0.8125, 0.0949], ["H", "2i", 0.1346, 0.5526, 0.4286], ["H", "2i", 0.1381, 0.0111, 0.4378], ["H", "2i", 0.1694, 0.0695, 0.2892], ["H", "2i", 0.2532, 0.7207, 0.5274], ["H", "2i", 0.2284, 0.3316, 0.9422], ["H", "2i", 0.2823, 0.1035, 0.3915], ["H", "2i", 0.2428, 0.3253, 0.7259], ["H", "2i", 0.2882, 0.0751, 0.0507], ["H", "2i", 0.2927, 0.3078, 0.1935], ["H", "2i", 0.3341, 0.8395, 0.1737], ["H", "2i", 0.339, 0.0584, 0.6146], ["H", "2i", 0.3723, 0.8103, 0.9416], ["H", "2i", 0.4546, 0.3957, 0.7356], ["P", "2i", 0.4246, 0.7271, 0.6877], ["N", "2i", 0.1626, 0.7202, 0.6003], ["S", "2i", 0.1018, 0.6982, 0.836], ["S", "2i", 0.4698, 0.2748, 0.4806]], "relaxed_in": "r²SCAN+rVV10", "starting_structure": "a measured one from the Crystallography Open Database"}, "values": {"mean_charges_e": {"C": -0.1, "H": 0.07, "P": 2.55, "N": -1.28, "S": -0.47}, "charges_of_unlike_sites_e": {"C1": 0.38, "C2": -0.03, "C3": -0.03, "C4": -0.02, "C5": -0.03, "C6": -0.25, "C7": -0.04, "C8": -0.03, "C9": -0.03, "C10": -0.04, "C11": -0.03, "C12": -0.03, "C13": -0.03, "C14": -0.69, "C15": -0.7, "C16": -0.02, "H1": 0.04, "H2": 0.01, "H3": 0.03, "H4": 0.06, "H5": 0.07, "H6": 0.03, "H7": 0.0, "H8": 0.02, "H9": 0.46, "H10": 0.06, "H11": 0.04, "H12": 0.05, "H13": 0.05, "H14": 0.06, "H15": 0.05, "H16": 0.09, "H17": 0.08, "H18": 0.07, "S1": 0.08, "S2": -1.02}, "mean_basin_volumes_Å3": {"C": 11.1, "H": 6.5, "P": 7.3, "N": 13.2, "S": 33.5}}, "ground_state": {"method": "r²SCAN+rVV10", "program": "our DFT code", "energy_above_hull_meV_per_atom": 148, "magnetic_order": "none"}, "run_times": {"this_property": ["Our DFT code, r²SCAN+rVV10 single point with Bader charges (76 atoms, 60 k-points): 46 s on 16 vCPUs (AMD EPYC)."]}}